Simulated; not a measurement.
{"fragment": "F", "formula": "F", "face": "C54-TiSi₂(131)", "about": "Part of a network of reactions for the thermal atomic layer deposition of TiSi2 on itself. The slab was cut from the crystal at rev-vdW-DF2's lattice (a = 4.805, b = 8.267, c = 8.541 Å), and is 7.5 Å thick, with its lowest 50% of atoms held and Si and Ti outermost. In rev-vdW-DF2 its surface energy is 10% above that of the lowest face that was tried, (111), at chemical potentials midway between those of the film's equilibria with its two neighbouring solids. In rev-vdW-DF2's tests of this slab with Cl, CO and an adatom, a finer k-mesh than the energies' moved an energy of adsorption by up to 0.01 eV (0.8%), a wider cell (where the site was the same) by 0.008 eV (0.5%), and more held layers by 0.01 eV (0.7%), where the percentages are of those energies' mean size. By rev-vdW-DF2's static energies this ending would take up more Si even at the film's Si-poor limit, so a lone fragment here binds to a face that would probably be partly covered. The film is taken to be this form of the crystal, though it may grow in another, or be amorphous.", "method": "Plane-wave PAW DFT. rev-vdW-DF2 made the structures and vibrations, from starts that learned potentials proposed, and r²SCAN+rVV10, optB88-vdW and RPBE are single points on those structures. optB88-vdW is close kin to rev-vdW-DF2, so their agreement shows little, and RPBE has no dispersion, so it binds large fragments too weakly. A star marks what is adsorbed. Each fragment is alone in its cell on a clean face, where a film that grows is crowded and rough. Energies are electronic, with no zero-point energy unless they say so. The slab is Ti24Si48, with its lowest 36 atoms held, in a cell of 1.11 nm² by 22.5 Å, with a dipole correction. Its k-mesh is 2×2 shifted for structures and 3×3 shifted for energies, which are extrapolated from a Gaussian smearing of 0.2 eV. Each energy had a search for lower electronic states. rev-vdW-DF2's also tested for a magnet, and the other methods have spin only where it found one. Free molecules and solids were relaxed in rev-vdW-DF2 too, in cells and meshes of their own, and each method has one cutoff for them and the slab. Atoms count as bonded within 1.22 times the sum of their covalent radii plus 0.1 Å, and hollows of different stacking aren't told apart. Wavenumbers are with the slab held still, so by the reduced mass the stretch of a bond to one of its atoms is too low, by up to about half where that atom is much the lighter.", "search": "The learned potential PET-MAD relaxed 32 starts, which were made by docking it at random sites. Another learned potential relaxed 48 more starts. DFT relaxed 2 of the proposed structures.", "known_errors": ["Against 9 binding energies of H, O and small molecules on Ru, Rh and Ir, derived from measurements, the mean absolute error was 0.33 eV (29% of the mean size) in rev-vdW-DF2, 0.49 (43%) in r²SCAN+rVV10, 0.33 (29%) in optB88-vdW and 0.29 (25%) in RPBE. In rev-vdW-DF2, all of them were too strong. RPBE's error is mostly that of NH₃ and two alkanes, which it binds too weakly or not at all. In rev-vdW-DF2, 7 differences between them of over 0.2 eV (0.61 on average) were 25% off, and 100% had the right sign. So rev-vdW-DF2 missed our pass mark (0.2 eV and 25%, with differences under 50% off and 85% right in sign). Trends between faces are barely tested. No measured case had a halogen, a precursor or a large ligand, or was on Mo or a compound.", "A random 75 early fragments were searched again, about three times as hard and from another seed. In rev-vdW-DF2 that found a state over 0.1 eV lower (3% of a mean formation energy) in 6 of them, by at most 0.8 eV. The larger ones among them had had about 50 to 65 starts on PET-MAD, where later ones have 112."], "adsorption_energy_eV": {"reaction": "F(g) → F*", "unpaired_electrons_in_the_gas": 1, "rev-vdW-DF2": -5.89, "r²SCAN+rVV10": -5.74, "optB88-vdW": -5.9, "RPBE": -5.46, "range": "0.44 eV, 8% of their mean size (0.16 eV without RPBE)", "signs": "agree"}, "formation_energy_eV": {"reaction": "HF(g) → F* + 0.5 H2(g)", "rev-vdW-DF2": -2.0, "r²SCAN+rVV10": -2.07, "optB88-vdW": -2.1, "RPBE": -1.78, "range": "0.32 eV, 16% of their mean size (0.10 eV without RPBE)", "signs": "agree"}, "desorption": {"about": "Whole, by detailed balance with an ideal gas, assuming that every collision sticks with no barrier, on 15 sites a nm². It may react sooner. The adsorbate's atoms vibrate harmonically on a rigid slab, with imaginary modes and those under 50 cm⁻¹ raised to that, which understates the entropy of what is loosely bound.", "°C": [200, 300, 400], "rev-vdW-DF2_zero_point_change_on_adsorbing_eV": 0.05, "free_energy_of_adsorption_at_10_Pa_eV": {"rev-vdW-DF2": [-4.89, -4.69, -4.48], "r²SCAN+rVV10": [-4.74, -4.54, -4.34], "optB88-vdW": [-4.9, -4.69, -4.49], "RPBE": [-4.46, -4.26, -4.05]}, "log10_rate_constant_per_s": {"rev-vdW-DF2": [-47.8, -37.0, -29.4], "r²SCAN+rVV10": [-46.3, -35.7, -28.3], "optB88-vdW": [-47.9, -37.0, -29.4], "RPBE": [-43.2, -33.2, -26.1], "range": [4.7, 3.8, 3.3], "range_without_RPBE": [1.6, 1.3, 1.1]}}, "in_rev-vdW-DF2": {"bonded": "F to 1 Ti", "bonds_to_the_slab_Å": {"F1–Ti(s)": [1.79]}, "bader_charge_e": -0.65, "work_function_eV": {"clean": 4.38, "with_it": 4.88}, "d_band_centre_of_the_bonded_atoms_when_clean_eV": 0.95, "largest_move_of_a_slab_atom_Å": 0.21, "wavenumbers_cm-1": "100 111 565", "structure_Å": "F1 0.00 0.00 1.93; Ti(s) -0.01 -0.05 0.14"}, "run_times": ["a search for a fragment's poses with the learned potential PET-MAD (73 atoms): 87 s on 16 vCPUs (AMD EPYC).", "relaxations with a learned potential, and not DFT (73 atoms): 4 s on one shared H100.", "rev-vdW-DF2 relaxation of a slab, 3 runs (72 to 73 atoms): 31 to 75 s each on 16 vCPUs (AMD EPYC, Intel Xeon).", "rev-vdW-DF2 single point on a slab, with a search for lower electronic states, 3 runs (72 to 73 atoms): 17 to 180 s each on 16 vCPUs (AMD EPYC, Intel Xeon).", "r²SCAN+rVV10 single point on a slab, with a search for lower electronic states, 2 runs (72 to 73 atoms): 97 to 143 s each on 16 vCPUs (AMD EPYC, Intel Xeon).", "optB88-vdW single point on a slab, with a search for lower electronic states, 2 runs (72 to 73 atoms): 40 to 41 s each on 16 vCPUs (AMD EPYC, Intel Xeon).", "RPBE single point on a slab, with a search for lower electronic states, 2 runs (72 to 73 atoms): 38 to 57 s each on 16 vCPUs (Intel Xeon).", "rev-vdW-DF2 force constants of an adsorbate by finite differences in the DFT code (73 atoms): 167 s on 16 vCPUs (Intel Xeon)."]}